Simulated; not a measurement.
{"formula": "CaAl4O7", "space_group": "C2/c", "property": "relaxed structure and ground state", "method": {"name": "PBEsol", "program": "VASP 6.6.1", "in_general": "The crystal is relaxed with density functional theory in VASP, a plane-wave PAW code, using PBEsol, a GGA functional, with spin. DFT starts from a learned potential's guess (PET-MAD or PET-OMat) where that lies near the starting structure, and from the starting structure too where the guess goes far. A few collinear magnetic orders are tried wherever a moment survives, and the relaxation keeps the starting symmetry unless such an order lowers it. All this is at 0 K, for perfectly ordered crystals, without zero-point energy, spin–orbit coupling, a Hubbard U or long-range dispersion forces. VASP gives the energies, forces and stresses, and our own optimiser moves the atoms and the cell, with the stress corrected for the finite cutoff."}, "values": {"volume_Å3_per_atom": 12.45, "density_g_per_cm3": 2.89, "formation_energy_eV_per_atom": -3.087, "band_gap_eV": 4.1, "least_direct_gap_eV": 4.1, "magnetic_order": "none"}, "structure": {"cell": {"a": 12.891, "b": 8.908, "c": 5.441, "beta": 106.96}, "sites": [["Ca", "4e", 0, 0.1912, 0.25], ["Al", "8f", 0.1192, 0.4406, 0.7351], ["Al", "8f", 0.163, 0.0863, 0.806], ["O", "4e", 0, 0.4658, 0.25], ["O", "8f", 0.1144, 0.0544, 0.0712], ["O", "8f", 0.1175, 0.2538, 0.6447], ["O", "8f", 0.1928, 0.4433, 0.075]], "relaxed_in": "PBEsol", "starting_structure": "a measured one from the Crystallography Open Database", "before_relaxation": {"space_group": "C2/c", "cell": {"a": 12.886, "b": 8.883, "c": 5.442, "beta": 106.9}, "sites": [["Ca", "4e", 0, 0.1894, 0.25], ["Al", "8f", 0.1212, 0.4414, 0.7419], ["Al", "8f", 0.163, 0.0854, 0.8076], ["O", "4e", 0, 0.4714, 0.25], ["O", "8f", 0.1155, 0.0514, 0.0653], ["O", "8f", 0.1183, 0.2535, 0.6483], ["O", "8f", 0.1952, 0.443, 0.0829]]}}, "measured": ["Measured at 295 K: a = 12.886 Å, b = 8.883 Å, c = 5.442 Å and β = 106.90° (Personal communication to COD, 2012; COD 3500014). The relaxed volume is 0.3% larger. In the measured cell, the relaxed fractional coordinates put every atom within 0.05 Å of its measured place."], "notes_on_the_results": {"notes": ["Relaxed CaAl₄O₇: space group C2/c, 24 atoms in the primitive cell, 12.45 Å³ per atom, 2.89 g/cm³", "Neighbours: Ca has 7 O (5 at 2.31 to 2.45 and 2 at 2.92 Å). Al1 and Al2 have 4 O at 1.73 to 1.82 Å [AlO₄ tetrahedron, angles 99 to 122°]. O1 and O3 have 2 Al at 1.73 to 1.77 Å (124 to 135° apart) and 1 Ca at 2.31 to 2.45 Å. O2 has 2 Al at 1.76 and 1.77 Å (125° apart) and 2 Ca at 2.33 and 2.92 Å. O4 has 3 Al (1 at 1.79, 1 at 1.80 and 1 at 1.82 Å). The shortest Al–Al distance is 2.92 Å and Ca–Al 3.20 Å.", "Formation energy: −3.087 eV per atom, from fcc Ca (space group Fm-3m), fcc Al (space group Fm-3m) and O₂ molecules.", "Magnetism: no moments survive from a start with parallel spins.", "Band gap (PBEsol): 4.10 eV, direct, at Γ."]}, "run_times": {"this_calculation": ["VASP, PBEsol single point, 2 runs (24 atoms): 53 s (24 k-points, spin-polarised, light settings) and 80 s (75 k-points) on 32 vCPUs.", "The learned potential PET-OMat, finite-difference Hessian to precondition DFT's relaxation (24 atoms): 13 s on 4 vCPUs (AMD EPYC).", "VASP, PBEsol relaxation (24 atoms, 24 k-points, 4 steps): 1.9 min on 32 vCPUs (AMD EPYC).", "VASP, PBEsol single point with band energies (24 atoms, 36 k-points, bands at 83 k-points): 2.3 min on 32 vCPUs (AMD EPYC).", "Together these used 3.5 vCPU-hours."]}}